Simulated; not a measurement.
{"formula": "Cs2PaS3", "space_group": "Cmcm", "property": "magnetic ground state among collinear orders", "method": {"name": "r²SCAN+rVV10", "program": "dft", "known_error": "On compounds of Ce, Yb and the actinides in our tests, it told rightly whether a magnet has a net moment or is an antiferromagnet in 29 of 41, and gave moments to 30 of 43 that have no magnetic order. Its competing phases and elements may have used any of our builds. Put on one zero, their energies agreed within 0.13 meV per atom in nine of ten, but about one magnetic run in fifty ended in another state."}, "notes": ["The moments are spins alone, and a site's is that within a sphere whose radius is about 0.4 of its atom's shortest bond.", "The values with spin–orbit coupling rest on a further run, with no atom moved and the spins started along c. All the others leave it out.", "Few compounds of Pa have been made, so a missing competing phase is likelier than usual.", "A partly filled 5f shell has several states in r²SCAN, and a calculation can end in one that is up to 0.1 eV per atom above the lowest, with another gap and another ranking of the magnetic orders.", "The moments on protactinium are the spins alone, without the orbital moment, which opposes the spin and is usually as large or larger. The real moments on protactinium, and their order, may be quite different, or they may vanish.", "r²SCAN puts the filled 5f levels of protactinium too high and the empty ones too low, so the real gap may be much wider than r²SCAN's.", "With spin–orbit coupling a gap in r²SCAN+rVV10 is usually too narrow, so it needn't be nearer the real one than the gap without."], "caution": "Some of these results are doubtful; see the notes after them.", "values": {"magnetic_order": "ferromagnetic", "kind_of_order_is_decided_in_this_method": false, "net_moment_μB_per_formula_unit": 1.0, "magnetisation_T": 0.052, "site_moments_μB": {"Pa": 0.74}, "with_spin_orbit": {"sizes_of_spin_moments_μB": {"Pa": 0.69}, "net_spin_moment_μB_per_formula_unit": 0.97}, "without_it_on_the_same_k_points": {"sizes_of_spin_moments_μB": {"Pa": 0.74}, "net_spin_moment_μB_per_formula_unit": 1.0}, "list_of_orders": [{"order": "parallel spins", "energy_meV_per_magnetic_atom": 0}, {"order": "spins opposed in none of the Pa–Pa pairs at 4.03 Å and half at 7.97 Å", "energy_meV_per_magnetic_atom": 0.1}, {"order": "spins opposed in none of the Pa–Pa pairs at 4.03 Å and all at 7.97 Å", "energy_meV_per_magnetic_atom": 0.2}, {"order": "spins opposed in half of the Pa–Pa pairs at 4.03 Å and none at 7.97 Å", "energy_meV_per_magnetic_atom": 0.2}, {"order": "spins opposed in all of the Pa–Pa pairs at 4.03 Å and half at 7.97 Å", "energy_meV_per_magnetic_atom": 0.4}]}, "structure": {"cell": {"a": 12.945, "b": 9.285, "c": 7.388}, "sites": [["Cs", "8g", 0.1572, 0.16, 0.25], ["Pa", "4c", 0, 0.5866, 0.25], ["S", "4c", 0, 0.8581, 0.25], ["S", "8e", 0.3617, 0, 0]], "relaxed_in": "r²SCAN+rVV10", "starting_structure": "a calculated one from the Alexandria database"}, "ground_state": {"method": "r²SCAN+rVV10", "program": "dft", "energy_above_hull_meV_per_atom": 62}, "notes_on_the_results": {"notes": ["By their coarse meshes of k-points, the list's energies can be several meV off.", "The lowest orders that were compared lie within 1 meV per magnetic atom of each other, so in this method the crystal would order only below about 10 K, if at all, unless other pairs of spins couple more strongly.", "The crystal lies 62 meV per atom above another structure of this formula, one built by analogy with a form of K₂PaS₃, in space group C2/m.", "The magnetic order is undecided, since the lowest states are too close to rank with confidence. One of them has opposed spins and no net moment, and the values are for another.", "This is the lowest state found from ten collinear starts. The list's distances and energies, per Pa, are from rougher runs with fewer k-points, on the structure relaxed from parallel spins. With the full k-points, and relaxed only where that promised a gain, the best other state lies 0.1 meV per Pa higher. In the rougher runs, an opposed order at +0.4 meV per Pa has a gap in r²SCAN+rVV10 that is 0.20 eV wider than parallel spins'. The list leaves out further states, from +0.2 up."]}}